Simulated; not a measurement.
{"formula": "Ba2Ir3SbO12", "space_group": "C2", "property": "electric field gradients and quadrupole couplings", "method": {"name": "r²SCAN", "program": "dft", "known_error": "These runs use the DFT code's usual PAW data, as the ground state did."}, "notes": ["The gradients are for atoms at rest. Vzz is the tensor's principal value of largest size. A coupling is the size of eQVzz/h, for the isotope's tabulated quadrupole moment Q (Stone, IAEA, INDC(NDS)-0833, 2021). A site's number counts its element's sites in the structure's order.", "Spin–orbit coupling is left out, which can move the gradients at and beside Ir and Sb. In our tests it moved some heavy elements' by next to nothing, and Bi's in Bi₂Se₃ by over half.", "The gradients are those of the magnetic state, whose order, uneven filling of the orbitals or slight distortion can give a site a gradient or an asymmetry that the structure's symmetry forbids. Where it makes a site's atoms differ, the largest is given. An NQR line leaves out the hyperfine field of that order, which would split it.", "The gradient at Ir depends on how its open d shell is filled, which spin–orbit coupling, left out here, can change. In our tests on four salts of Fe with nearly degenerate d orbitals, the splittings were mostly 1.6 to 3 times too large.", "The remaining notes are on the crystal's structure and ground state.", "A non-collinear magnetic order, of which none was calculated, may be lower.", "The magnetic orders were compared without spin–orbit coupling, which is strong on Ir, and can change which is lowest.", "r²SCAN can choose the wrong magnetic order, or give one to a crystal that really has none."], "caution": "Some of these results are doubtful; see the notes after them.", "structure": {"cell": {"a": 12.219, "b": 7.078, "c": 7.194, "beta": 125.01}, "sites": [["Ba", "4c", 0.1151, 0, 0.3612], ["Ir", "2a", 0, 0.4411, 0], ["Ir", "4c", 0.2482, 0.6871, 0.9985], ["Sb", "2b", 0, 0.4426, 0.5], ["O", "4c", 0.0837, 0.4238, 0.3291], ["O", "4c", 0.1171, 0.6477, 0.0585], ["O", "4c", 0.1181, 0.229, 0.0616], ["O", "4c", 0.1224, 0.2279, 0.6736], ["O", "4c", 0.1312, 0.6448, 0.6685], ["O", "4c", 0.1746, 0.9381, 0.9226]], "relaxed_in": "r²SCAN", "starting_structure": "a calculated one from the Alexandria database"}, "values": {"sites": {"Ba": {"Vzz_1e21_V_per_m2": 2.56, "asymmetry": 0.77, "isotope": "137Ba", "quadrupole_coupling_size_MHz": 14.6, "highest_NQR_line_MHz": 8.0}, "Ir1": {"Vzz_1e21_V_per_m2": 30.1, "asymmetry": 0.91, "Vzz_axis": "at 71° to its shortest bond (to O)", "isotope": "191Ir", "quadrupole_coupling_size_MHz": 593, "highest_NQR_line_MHz": 335}, "Ir2": {"Vzz_1e21_V_per_m2": -31.2, "asymmetry": 0.52, "Vzz_axis": "at 58° to its shortest bond (to O)", "isotope": "191Ir", "quadrupole_coupling_size_MHz": 616, "highest_NQR_line_MHz": 322}, "Sb": {"Vzz_1e21_V_per_m2": 4.51, "asymmetry": 0.21, "isotope": "121Sb", "quadrupole_coupling_size_MHz": 59.3, "highest_NQR_line_MHz": 17.6}, "O1": {"Vzz_1e21_V_per_m2": 9.13, "asymmetry": 0.69, "isotope": "17O", "quadrupole_coupling_size_MHz": 5.65, "highest_NQR_line_MHz": 1.57}, "O2": {"Vzz_1e21_V_per_m2": 6.9, "asymmetry": 0.91, "isotope": "17O", "quadrupole_coupling_size_MHz": 4.27, "highest_NQR_line_MHz": 1.15}, "O3": {"Vzz_1e21_V_per_m2": 8.23, "asymmetry": 0.06, "isotope": "17O", "quadrupole_coupling_size_MHz": 5.1, "highest_NQR_line_MHz": 1.53}, "O4": {"Vzz_1e21_V_per_m2": 9.36, "asymmetry": 0.53, "isotope": "17O", "quadrupole_coupling_size_MHz": 5.79, "highest_NQR_line_MHz": 1.66}, "O5": {"Vzz_1e21_V_per_m2": 9.52, "asymmetry": 0.71, "isotope": "17O", "quadrupole_coupling_size_MHz": 5.89, "highest_NQR_line_MHz": 1.64}, "O6": {"Vzz_1e21_V_per_m2": 7.42, "asymmetry": 0.54, "isotope": "17O", "quadrupole_coupling_size_MHz": 4.59, "highest_NQR_line_MHz": 1.31}}}, "ground_state": {"method": "r²SCAN", "program": "dft", "energy_above_hull_meV_per_atom": 72, "magnetic_order": "antiferromagnetic"}, "notes_on_the_results": {"notes": ["By Löwdin's projections in the DFT code, Ir1's d orbitals hold 6.75 electrons, and dxy + dx²−y² − (dxz + dyz)/2 − dz² is +0.32, with z along the axis of Vzz; Ir2's d orbitals hold 6.73 electrons, and dxy + dx²−y² − (dxz + dyz)/2 − dz² is −0.53, with z along the axis of Vzz. These counts move charge from anions to cations, so they compare only between sites with like neighbours, and to about 0.03 electron. A positive imbalance makes Vzz more positive, but uneven p orbitals, which aren't counted, often outweigh it.", "The gradient at Ir1 and Ir2 is less sure than the known error says.", "Where the asymmetry is near 1, Vzz's sign and axis say little.", "The remaining notes are on the crystal's structure and ground state.", "The crystal's relaxation began in space group R-3m with 18 atoms in the primitive cell, and didn't keep that symmetry.", "Without a U, the gap in r²SCAN of a compound with moments on an open d shell can be several times too narrow.", "By the formula's charges, its Ir has four 5d electrons, and in an octahedron spin–orbit coupling usually leaves such an ion with no moment (J = 0). So the real crystal may well have no moments on Ir, and no order of them. In our tests K₂OsBr₆ and Ba₂YIrO₆ kept their moments even with the coupling, though both are really non-magnetic (Warzanowski et al., doi:10.1103/PhysRevB.108.125120, 2023; and Hammerath et al., arXiv:1707.06027, 2017).", "We don't give the band gap with spin–orbit coupling, which is in doubt."]}, "run_times": {"this_property": ["r²SCAN single point with electric field gradients (36 atoms, 81 k-points, spin-polarised): 62 s on 16 vCPUs (Intel Xeon).", "r²SCAN single point (36 atoms, 81 k-points, spin-polarised): 99 s on 16 vCPUs (AMD EPYC).", "Together these used 43 vCPU-minutes."]}}